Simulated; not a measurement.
{"formula": "KScPuBr6", "space_group": "P-31c", "property": "band gap", "method": {"name": "HSE06, without phonons or spin–orbit coupling", "program": "dft", "known_error": "We have no test on such magnets, and in our tests on four magnetic dioxides of actinides HSE06 missed the measured gap by 0.3 eV on average."}, "notes": ["The least direct gap is taken within one spin.", "Spin–orbit coupling, which is left out, splits the 5f bands of plutonium, and may change this gap markedly.", "HSE06 with spin–orbit coupling isn't set up here for magnets.", "The remaining notes are on the crystal's structure and ground state.", "A partly filled 5f shell has several states in r²SCAN, and a calculation can end in one that is up to 0.1 eV per atom above the lowest, with another gap and another ranking of the magnetic orders.", "r²SCAN puts the filled 5f levels of plutonium too high and the empty ones too low, so the real gap may be much wider than r²SCAN's, as it was by 1.5 to 2 eV in our tests of three dioxides.", "r²SCAN+rVV10 can choose the wrong magnetic order, or give one to a crystal that really has none."], "caution": "The crystal's structure or ground state is in some doubt; see the notes after the results.", "values": {"band_gap_eV": 0.98, "gap_type": "indirect, but nearly direct", "valence_top_at": "Γ", "conduction_bottom_at": "M", "least_direct_gap_eV": 1.0, "least_direct_gap_at": "Γ", "band_gap_with_spin_orbit_eV": null}, "structure": {"cell": {"a": 7.314, "c": 13.452}, "sites": [["K", "2b", 0, 0, 0], ["Sc", "2c", "1/3", "2/3", 0.25], ["Pu", "2d", "2/3", "1/3", 0.25], ["Br", "12i", 0.0289, 0.3787, 0.1328]], "relaxed_in": "r²SCAN+rVV10", "starting_structure": "a calculated one from the Alexandria database"}, "ground_state": {"method": "r²SCAN+rVV10", "program": "dft", "energy_above_hull_meV_per_atom": 25, "band_gap_eV": 0.2, "band_gap_with_spin_orbit_eV": 0.0, "magnetic_order": "ferromagnetic", "kind_of_order_is_decided_in_this_method": false}, "notes_on_the_results": {"notes": ["Both edges belong to the majority spin.", "The remaining notes are on the crystal's structure and ground state.", "The ground state's moments on plutonium are the spins alone, without the orbital moments that spin–orbit coupling brings. The real moments on plutonium, and their order, may be quite different, or they may vanish.", "The magnetic order is undecided, since the lowest states are too close to rank with confidence."]}, "run_times": {"this_property": ["HSE06 single point with band energies, 2 runs (18 atoms, 18 k-points, spin-polarised): 7.1 min (bands at 2 k-points) and 13 min (bands at 3 k-points) on 16 vCPUs (Intel Xeon).", "HSE06 single point with band energies (18 atoms, 18 k-points, bands at 2 k-points, spin-polarised): 4.0 min on 32 vCPUs (Intel Xeon).", "PBEsol+U single point, 2 runs (18 atoms, 2×2×2 k-mesh, spin-polarised): 18 to 20 s each on 4 vCPUs (Intel Xeon).", "PBEsol+U search for the lowest filling of the orbitals (18 atoms, 2×2×2 k-mesh, spin-polarised, light settings): 60 s on 4 vCPUs (Intel Xeon).", "Together these used 7.5 vCPU-hours."]}}